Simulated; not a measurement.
{"formula": "SiC", "crystal": "4H-SiC", "space_group": "P6_3mc", "property": "how much a point defect lowers the lattice thermal conductivity", "of": {"defect": "Mn on Si's site", "site": "2a (0, 0, 0)", "charge": -1, "unpaired_electrons": 4, "guest's_distance_from_that_site_in_r²SCAN_Å": 0.01, "masses_amu": {"Mn": 54.9, "Si": 28.1}, "1e20_per_cm3_as_percent_of_the_atoms": 0.1}, "series": ["Defects on Si's site in 4H-SiC, at a charge of −1, as scatterers of heat", "Mn on Si's site in 4H-SiC, at each charge, as a scatterer of heat", "Mn on Si's site in different crystals, at a charge of −1, as a scatterer of heat"], "method": {"programs": "VASP 6.6.1 for the forces, phono3py 4.13 for three-phonon scattering and the Boltzmann equation, FourPhonon 1.3 for four-phonon scattering, and our own scripts for the sum over the three lowest branches, isotope scattering (by Tamura's formula), relaxations, force constants and T-matrix", "steps": ["The defect's spin and starting structure were taken from a separate search of ours in VASP, among several structures. By that search's energies in r²SCAN, set against HSE06's band edges, this is its stable charge for Fermi levels from 1.91 to 2.48 eV above the valence-band top, in a gap of 3.14 eV.", "It was relaxed in r²SCAN in supercells of 72 and 256 sites, and from r²SCAN's structure in HSE06 and in PBEsol in 72, each at that method's own lattice constants, in a uniform background charge, with its spin held. Since one k-point can distort a defect in the small supercell, r²SCAN relaxed it there with 3 symmetric ones, and the force that one alone then leaves was taken out of the other two methods' relaxations. Its distances and stretching constants are given for the large supercell in r²SCAN, and for the small one in the other two. ", "In each of those, force constants were calculated for the guest and its first neighbours, and for any far-moved or spin-bearing atoms and their neighbours, by moves of ±0.02 Å, with symmetry used for equivalent atoms. In r²SCAN's small supercell that was done for the nearest 18 atoms, out to about the second neighbours, and every method takes the outer ones' part from there. HSE06 and PBEsol take the change from the small supercell to the large one from r²SCAN. Further out, to about 8 Å, the change in the force constants comes from the defect's strain and the pure crystal's third-order constants.", "Each phonon's rate of scattering is the T-matrix's, which holds to all orders for one defect in an endless crystal (after Mingo and others, 2010). It's averaged over the defect's orientations, multiplied by the concentration, and added to the phonon's other rates. A rate that is given for a frequency is a weighted mean over the phonons within about 12% of it, each scaled to it as the fourth power (or within about 20% and as the square, for the pure crystal's). So near a sharp resonance it can be far from the rate at that very frequency. Mass and bonds interfere, so their separate parts don't add up to the whole. A resonance here is a frequency at which one scattering channel's phase shift rises through an odd multiple of π/2, where that channel scatters as strongly as it can. It may be sharp or very broad, and is counted only if the shift goes on by at least 0.1π before it falls back. The shifts are found with the crystal's spectrum smoothed over about 0.2% of its highest frequency, so a resonance that needs a sharper feature of that spectrum, such as a flat band's edge, isn't counted. In 200 tests on coarser grids of frequencies and wavevectors, 96% gave the same result within 3%. In the others the lowest resonance moved by up to 60%, or was found on only one grid.", "The pure crystal was relaxed in each method, at 0 K and with no thermal expansion. HSE06's was relaxed in r²SCAN with the hybrid's change in the forces and stress added, as found in a supercell of 72 atoms.", "Its harmonic force constants come from moving each atom by ±0.02 Å, in r²SCAN in a supercell of 256 atoms. HSE06's and PBEsol's are those, plus the method's own difference from r²SCAN in 72 atoms. Each supercell has one k-point, away from Γ, and a cutoff of 420 eV. The dipoles' long-range part has VASP's Born charges in PBEsol, and the electronic permittivity in r²SCAN from our DFT code. It's multiplied by 1.02 in HSE06 and 0.92 in PBEsol, as fitted to their distant force constants.", "Its third- and fourth-order constants were fitted to the forces in small, randomly shaken supercells, in r²SCAN and in PBEsol. HSE06 has no fit of its own. It takes r²SCAN's, with the third order multiplied by 1.03, the ratio of the two methods' cubic forces in one shaken supercell.", "The conductivity is the lattice's alone, with three-phonon, four-phonon and natural isotope scattering, and is a mean over directions unless one is named. Relaxation times were summed over a mesh of 3,703 wavevectors, except in the three lowest branches, which our own script summed over 6,000 distinct ones that crowd towards Γ. There the three- and four-phonon rates are interpolated, with the three-phonon ones near Γ calculated on meshes two and four times as fine. For longer waves than were calculated, both are taken to fall as the square of the frequency. What the full solution of the Boltzmann equation adds to the relaxation times' result was taken from a mesh of 1,125 wavevectors, and the tunnelling between branches was added."], "known_error": "This method missed our pass mark against measurements at 300 K. For 11 impurities that give few free carriers, r²SCAN's added thermal resistivity is typically off by a factor of 1.6, either way, where the mark was 1.5. The worst three are off by 2.5 to 3, and the conductivity itself typically by 22%. Of 21 pairs of their samples that differ clearly, 15 are in the right order. A twelfth impurity gave no result. It's much worse for dopants that give free carriers. For five in Si, 3C-SiC and GaN, the measured added resistivity is typically four times r²SCAN's, and can be far more, probably because the carriers' own scattering is left out. So these values aren't those of a crystal with that many free carriers. The change in the force constants is cut off beyond the nearest atoms, in every method alike. Against r²SCAN's own forces for a frozen sound wave, on ten dopants, that put the bonds' part of the scattering off by about 10% in the middle of the acoustic band, and by a typical factor of 1.5 (2.7 at worst) at the lowest frequencies tested, either way. Against published calculations of 12 defects, r²SCAN's added resistivity is within 40% for nine. For three shallow dopants it's about two to four times smaller than theirs, which we haven't explained."}, "results": {"r²SCAN": {"mean_conductivity_at_300_K_without_free_carriers_W_per_m_K": {"pure": 412, "1e17 per cm³": 410, "1e18 per cm³": 394, "1e19 per cm³": 307, "1e20 per cm³": 157, "1e21 per cm³": 54.6}, "defects_per_cm3_that_lower_it_by": {"a tenth": 2.6e+18, "half": 4.6e+19}, "with_1e20_defects_per_cm3": {"fall_at_300_K_percent": 62, "added_thermal_resistivity_at_300_K_m_K_per_kW": 4.0, "conductivity_at_300_K_with_part_of_the_scattering_W_per_m_K": {"the change of mass alone": 274, "the change of the bonds alone": 183}, "other_conductivities_W_per_m_K": {"across c, at 300 K": {"pure": 438, "with_defects": 163}, "along c, at 300 K": {"pure": 360, "with_defects": 145}, "at 200 K": {"pure": 898, "with_defects": 254}, "at 400 K": {"pure": 260, "with_defects": 117}, "at 600 K": {"pure": 150, "with_defects": 81.7}, "with boundaries that limit free paths to 20 nm, at 300 K": {"pure": 32.1, "with_defects": 23.4}, "with boundaries that limit free paths to 100 nm, at 300 K": {"pure": 93.8, "with_defects": 45.9}, "with boundaries that limit free paths to 1000 nm, at 300 K": {"pure": 233, "with_defects": 77.0}}, "below_which_half_of_the_heat_is_carried_by_relaxation_times_at_300_K": {"frequency_THz": {"pure": 5.1}, "free_path_nm": {"pure": 700}}, "mean_scattering_rates_of_phonons_at_300_K_per_ns": {"2 THz": {"by_the_defects": 0.78, "by_their_mass_alone": 0.07, "by_their_bonds_alone": 0.67, "in_the_pure_crystal": 1.9}, "3 THz": {"by_the_defects": 5.2, "by_their_mass_alone": 0.41, "by_their_bonds_alone": 3.9, "in_the_pure_crystal": 6.6}, "4 THz": {"by_the_defects": 34, "by_their_mass_alone": 1.6, "by_their_bonds_alone": 16, "in_the_pure_crystal": 6.6}, "6 THz": {"by_the_defects": 230, "by_their_mass_alone": 18, "by_their_bonds_alone": 130, "in_the_pure_crystal": 22}, "8 THz": {"by_the_defects": 150, "by_their_mass_alone": 100, "by_their_bonds_alone": 150, "in_the_pure_crystal": 30}, "12 THz": {"by_the_defects": 100, "by_their_mass_alone": 42, "by_their_bonds_alone": 82, "in_the_pure_crystal": 100}}}, "lowest_resonance": {"frequency_THz": 4.9}, "the_guest's_neighbours": [{"to": "4 C", "distance_Å": 2.01, "stretching_constant_eV_per_Å2": 7.9}], "Si's_neighbours_in_the_pure_crystal": [{"to": "4 C", "distance_Å": 1.88, "stretching_constant_eV_per_Å2": 10.2}], "principal_stiffnesses_against_moving_that_atom_alone_eV_per_Å2": {"Mn": [12.5, 18.4, 19.0], "Si in the pure crystal": [25.7, 26.7, 26.7]}}, "HSE06": {"mean_conductivity_at_300_K_without_free_carriers_W_per_m_K": {"pure": 454, "1e17 per cm³": 451, "1e18 per cm³": 430, "1e19 per cm³": 331, "1e20 per cm³": 167, "1e21 per cm³": 57.0}, "defects_per_cm3_that_lower_it_by": {"a tenth": 2.2e+18, "half": 4.2e+19}, "with_1e20_defects_per_cm3": {"fall_at_300_K_percent": 63, "added_thermal_resistivity_at_300_K_m_K_per_kW": 3.8, "conductivity_at_300_K_with_part_of_the_scattering_W_per_m_K": {"the change of mass alone": 296, "the change of the bonds alone": 196}, "other_conductivities_W_per_m_K": {"across c, at 300 K": {"pure": 482, "with_defects": 172}, "along c, at 300 K": {"pure": 396, "with_defects": 157}, "at 200 K": {"pure": 973, "with_defects": 265}, "at 400 K": {"pure": 287, "with_defects": 125}, "at 600 K": {"pure": 165, "with_defects": 87.7}, "with boundaries that limit free paths to 20 nm, at 300 K": {"pure": 33.0, "with_defects": 24.1}, "with boundaries that limit free paths to 100 nm, at 300 K": {"pure": 98.2, "with_defects": 48.0}, "with boundaries that limit free paths to 1000 nm, at 300 K": {"pure": 251, "with_defects": 81.0}}, "below_which_half_of_the_heat_is_carried_by_relaxation_times_at_300_K": {"frequency_THz": {"pure": 5.1}, "free_path_nm": {"pure": 820}}, "mean_scattering_rates_of_phonons_at_300_K_per_ns": {"2 THz": {"by_the_defects": 0.76, "by_their_mass_alone": 0.07, "by_their_bonds_alone": 0.65, "in_the_pure_crystal": 1.8}, "3 THz": {"by_the_defects": 4.9, "by_their_mass_alone": 0.41, "by_their_bonds_alone": 3.7, "in_the_pure_crystal": 6.0}, "4 THz": {"by_the_defects": 30, "by_their_mass_alone": 1.6, "by_their_bonds_alone": 14, "in_the_pure_crystal": 5.9}, "6 THz": {"by_the_defects": 260, "by_their_mass_alone": 18, "by_their_bonds_alone": 120, "in_the_pure_crystal": 20}, "8 THz": {"by_the_defects": 140, "by_their_mass_alone": 97, "by_their_bonds_alone": 160, "in_the_pure_crystal": 30}, "12 THz": {"by_the_defects": 100, "by_their_mass_alone": 42, "by_their_bonds_alone": 80, "in_the_pure_crystal": 91}}}, "lowest_resonance": {"frequency_THz": 5.0}, "the_guest's_neighbours": [{"to": "1 C", "distance_Å": 2.01, "stretching_constant_eV_per_Å2": 7.1}, {"to": "2 C", "distance_Å": 2.01, "stretching_constant_eV_per_Å2": 8.5}, {"to": "1 C", "distance_Å": 2.03, "stretching_constant_eV_per_Å2": 8.3}], "Si's_neighbours_in_the_pure_crystal": [{"to": "4 C", "distance_Å": 1.88, "stretching_constant_eV_per_Å2": 10.7}], "principal_stiffnesses_against_moving_that_atom_alone_eV_per_Å2": {"Mn": [13.2, 18.1, 18.6], "Si in the pure crystal": [26.3, 27.4, 27.4]}}, "PBEsol": {"mean_conductivity_at_300_K_without_free_carriers_W_per_m_K": {"pure": 415, "1e17 per cm³": 404, "1e18 per cm³": 365, "1e19 per cm³": 232, "1e20 per cm³": 68.0}, "defects_per_cm3_that_lower_it_by": {"a tenth": 7.6e+17, "half": 1.4e+19}, "with_1e20_defects_per_cm3": {"fall_at_300_K_percent": 84, "added_thermal_resistivity_at_300_K_m_K_per_kW": 12, "conductivity_at_300_K_with_part_of_the_scattering_W_per_m_K": {"the change of mass alone": 274, "the change of the bonds alone": 81.0}, "other_conductivities_W_per_m_K": {"across c, at 300 K": {"pure": 440, "with_defects": 73.6}, "along c, at 300 K": {"pure": 363, "with_defects": 57.0}, "at 200 K": {"pure": 888, "with_defects": 68.4}, "at 400 K": {"pure": 262, "with_defects": 62.8}, "at 600 K": {"pure": 151, "with_defects": 52.6}, "with boundaries that limit free paths to 20 nm, at 300 K": {"pure": 31.6, "with_defects": 21.7}, "with boundaries that limit free paths to 100 nm, at 300 K": {"pure": 92.0, "with_defects": 40.2}, "with boundaries that limit free paths to 1000 nm, at 300 K": {"pure": 230, "with_defects": 58.5}}, "below_which_half_of_the_heat_is_carried_by_relaxation_times_at_300_K": {"frequency_THz": {"pure": 4.9}, "free_path_nm": {"pure": 850}}, "mean_scattering_rates_of_phonons_at_300_K_per_ns": {"2 THz": {"by_their_mass_alone": 0.082, "in_the_pure_crystal": 2.2}, "3 THz": {"by_the_defects": 33, "by_their_mass_alone": 0.48, "by_their_bonds_alone": 45, "in_the_pure_crystal": 6.0}, "4 THz": {"by_the_defects": 46, "by_their_mass_alone": 1.9, "by_their_bonds_alone": 45, "in_the_pure_crystal": 5.8}, "6 THz": {"by_the_defects": 200, "by_their_mass_alone": 25, "by_their_bonds_alone": 150, "in_the_pure_crystal": 23}, "8 THz": {"by_the_defects": 170, "by_their_mass_alone": 83, "by_their_bonds_alone": 150, "in_the_pure_crystal": 35}, "12 THz": {"by_the_defects": 130, "by_their_mass_alone": 39, "by_their_bonds_alone": 110, "in_the_pure_crystal": 100}}}, "the_guest's_neighbours": [{"to": "3 C", "distance_Å": 1.98, "stretching_constant_eV_per_Å2": 8.3}, {"to": "1 C", "distance_Å": 2.0, "stretching_constant_eV_per_Å2": 7.5}], "Si's_neighbours_in_the_pure_crystal": [{"to": "4 C", "distance_Å": 1.89, "stretching_constant_eV_per_Å2": 10.3}], "principal_stiffnesses_against_moving_that_atom_alone_eV_per_Å2": {"Mn": [10.2, 18.9, 19.6], "Si in the pure crystal": [24.6, 25.6, 25.6]}}}, "structure": {"host": {"cell_in_Å": {"r²SCAN": {"a": 3.076, "c": 10.071}, "HSE06": {"a": 3.069, "c": 10.048}, "PBEsol": {"a": 3.079, "c": 10.08}}, "sites_in_r²SCAN": [["Si", "2a", 0.0, 0.0, 0.0], ["Si", "2b", 0.3333, 0.6667, 0.25], ["C", "2a", 0.0, 0.0, 0.1874], ["C", "2b", 0.3333, 0.6667, 0.4381]], "starting_structure": "a calculated one from the Alexandria database"}, "the_guest's_place_in_r²SCAN_as_fractions_of_the_cell": [0.001, 0.001, 0.001], "nearby_atoms_in_r²SCAN_in_Å_from_the_guest_with_x_along_a_and_y_in_the_plane_of_a_and_b": [["Mn", 0.0, 0.0, 0.0], ["C", -0.04, -0.02, 2.01], ["C", 1.63, 0.94, -0.71], ["C", -1.63, 0.97, -0.66], ["C", 0.03, -1.9, -0.66], ["Si", 3.06, -0.01, -0.03], ["Si", 1.53, 2.65, -0.03], ["Si", -0.02, 1.76, 2.51], ["Si", 1.51, -0.9, 2.51], ["Si", -3.07, 0.01, 0.0], ["Si", -1.52, -2.66, 0.0], ["Si", -1.54, 0.9, -2.52], ["Si", 0.02, -1.79, -2.51], ["Si", -1.55, 2.67, -0.01], ["Si", 1.54, -2.68, -0.01], ["Si", -1.55, -0.9, 2.53], ["Si", 1.56, 0.9, -2.54], ["C", 0.0, 0.0, -3.16]]}, "notes": {"on all the methods": ["These values are for this defect alone, spread at random, with no clusters or precipitates. The higher concentrations may be far more than the crystal can dissolve.", "A charged defect comes with free carriers or with other defects that balance its charge, and their own scattering is left out, as is any heat that carriers conduct. For a shallow dopant, the free carriers can scatter more than the dopant does.", "The charge's pull on the ions is included only within the supercell. In 16 tests in r²SCAN, carrying it on to 11 Å by Coulomb's law typically raised the added resistivity by about 10% (from −4 to +21%), so it's probably a little low here, unless other charges screen that pull. The rates at the lowest frequencies typically rose by half, and at most nearly threefold, while some others fell. In 56 more tests it moved the lowest resonance by over 10% in about a tenth, and at most by a factor of two.", "Scattering by the defect's spin, or by its hopping between equivalent distortions, is left out.", "In r²SCAN the defect has less symmetry in the small supercell than in the large one. So where HSE06 and PBEsol split neighbours or stiffnesses that are alike in r²SCAN, that's probably their small supercell's doing.", "Spin–orbit coupling is left out.", "In r²SCAN, the added resistivity at 1e20 per cm³ changes by 3.3% without the finest mesh of wavevectors, by relaxation times, and by 6.2% if the second neighbours' own force constants come from the strain alone.", "The pure crystal's own force constants and scattering rates were calculated once beforehand, in 392 core-hours, which the runs below leave out.", "VASP prints its BRMIX warning once in a charged cell's first, rough run, since that starts from neutral atoms' density. That one is harmless."], "on r²SCAN": ["Its highest filled level lies only 0.33 eV below the lowest empty one of that spin. The force constants are sensitive to that gap, and phonons may also scatter by exciting the electrons, which is left out."], "on PBEsol": ["An atom beside the defect is held so loosely that it would move by 0.42 Å (root mean square) along its softest direction at 300 K, against 0.05 Å in the pure crystal. Harmonic force constants describe that poorly, so these values are rough.", "Its highest filled level lies only 0.17 eV below the lowest empty one of that spin. The force constants are sensitive to that gap, and phonons may also scatter by exciting the electrons, which is left out."]}, "run_times": ["r²SCAN relaxation in VASP, 6 runs (72 to 256 atoms): 843 to 11,177 s each on 32 vCPUs (AMD EPYC, Intel Xeon).", "r²SCAN relaxation in VASP (72 atoms): 624 s on 16 vCPUs (Intel Xeon).", "r²SCAN force constants in VASP, 4 runs (72 atoms): 1,584 to 3,090 s each on 16 vCPUs (AMD EPYC, Intel Xeon).", "the change in the force constants, and the supercell's stability, 4 runs: 1 to 2 s each on 4 vCPUs (AMD EPYC, Intel Xeon).", "r²SCAN force constants in VASP, 4 runs (256 atoms): 3,569 to 7,957 s each on 32 vCPUs (AMD EPYC, Intel Xeon).", "the T-matrix, and the Boltzmann equation in phono3py, 3 runs: 254 to 290 s each on 16 vCPUs (AMD EPYC, Intel Xeon).", "the scattering's phase shifts, for any resonances, 3 runs: 69 to 87 s each on 16 vCPUs (AMD EPYC).", "HSE06 relaxation in VASP (72 atoms): 1,180 s on 16 vCPUs (Intel Xeon).", "HSE06 single point, with the orbitals' phases, in VASP (72 atoms): 387 s on 16 vCPUs (Intel Xeon).", "HSE06 force constants in VASP, 3 runs (72 atoms): 2,582 to 5,634 s each on 16 vCPUs (AMD EPYC, Intel Xeon).", "PBEsol relaxation in VASP (72 atoms): 451 s on 16 vCPUs (AMD EPYC).", "PBEsol force constants in VASP (72 atoms): 1,034 s on 16 vCPUs (AMD EPYC)."]}